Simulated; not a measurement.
{"formula": "Bi3TaO7", "space_group": "C222_1", "property": "electronic permittivity and Born charges", "method": {"name": "HSE06 perturbation theory, with the ions held, on the structure from r²SCAN", "program": "dft", "known_error": "In our tests of HSE06 on 19 crystals without moments, the electronic permittivity was typically 2% from the measured one, and at worst 35% too low."}, "notes": ["The indices and the reflectance, at normal incidence, hold well below the gap and above the vibrations, and the polarisability is by Clausius and Mossotti's relation. A single permittivity is a mean over directions, and the single index and the reflectance follow from the mean electronic permittivity. The principal indices are listed lowest first, and the birefringence is their spread.", "Tensors have x along a and y in the plane of a and b, and a Born tensor is that of the atom at its site's listed position, with a row for each direction of the field. An element's sites are numbered in the structure's order.", "The values leave out spin–orbit coupling.", "The remaining notes are on the crystal's structure and ground state.", "With spin–orbit coupling a gap in r²SCAN is usually too narrow, so it needn't be nearer the real one than the gap without."], "caution": "Some of these results are doubtful; see the notes after them.", "values": {"electronic_permittivity": 5.63, "refractive_index": 2.37, "principal_refractive_indices": [2.353, 2.364, 2.399], "birefringence": 0.046, "reflectance_below_the_gap": 0.166, "electronic_polarisability_Å3_per_formula_unit": 23.7, "electronic_permittivity_tensor": [[5.54, 0, 0], [0, 5.76, 0], [0, 0, 5.59]], "born_charges_e": [{"site": "Bi1", "mean": 4.54, "tensor": [[3.32, 0, 0], [0, 4.78, 0.08], [0, -0.02, 5.53]]}, {"site": "Bi2", "mean": 4.88, "tensor": [[4.92, 0.81, -0.7], [0.69, 5.2, -0.07], [-0.27, -0.1, 4.52]]}, {"site": "Ta", "mean": 7.59, "tensor": [[7.54, 0, 0], [0, 7.43, 0.4], [0, 0.49, 7.78]]}, {"site": "O1", "mean": -3.24, "tensor": [[-3.51, 0, 0.32], [0, -3.19, 0], [0.51, 0, -3.02]]}, {"site": "O2", "mean": -3.31, "tensor": [[-1.83, 0, 0.12], [0, -2.3, 0], [0.15, 0, -5.81]]}, {"site": "O3", "mean": -3.16, "tensor": [[-3.68, 0, 0.57], [0, -3.21, 0], [0.52, 0, -2.6]]}, {"site": "O4", "mean": -3.06, "tensor": [[-2.69, 1.87, -0.65], [1.81, -3.64, 0.71], [-0.63, 0.85, -2.85]]}, {"site": "O5", "mean": -3.03, "tensor": [[-3.15, 0.64, 0.22], [0.56, -3.32, -0.58], [0.3, -0.85, -2.6]]}]}, "structure": {"cell": {"a": 7.876, "b": 10.931, "c": 7.608}, "sites": [["Bi", "4a", 0.0475, 0, 0], ["Bi", "8c", 0.2388, 0.2553, 0.7573], ["Ta", "4a", 0.5052, 0, 0], ["O", "4b", 0, 0.1354, 0.25], ["O", "4b", 0, 0.5527, 0.25], ["O", "4b", 0, 0.863, 0.25], ["O", "8c", 0.161, 0.3701, 0.0518], ["O", "8c", 0.2027, 0.3855, 0.4612]], "relaxed_in": "r²SCAN", "starting_structure": "a calculated one from the Alexandria database"}, "ground_state": {"method": "r²SCAN", "program": "dft", "energy_above_hull_meV_per_atom": 20, "magnetic_order": "none"}, "notes_on_the_results": {"notes": ["The structure's stability wasn't tested in HSE06. In r²SCAN a vibration at Γ is imaginary, at 150i cm⁻¹.", "The remaining notes are on the crystal's structure and ground state.", "The crystal lies 20 meV per atom above another structure of this formula, one built by analogy with a form of Gd₃TaO₇, in space group P-1.", "Without spin–orbit coupling, a wide gap in r²SCAN of an oxide of Bi is typically within about 10% of the measured edge of absorption."]}, "run_times": {"this_property": ["HSE06 single point (22 atoms, 16 k-points): 23 s on 16 vCPUs (AMD EPYC).", "HSE06 DFPT permittivity and Born charges with their ground state (22 atoms, 16 k-points, further k-points of its own for the field's response): 2.1 min on 16 vCPUs (AMD EPYC).", "Together these used 39 vCPU-minutes."]}}